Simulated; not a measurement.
{"formula": "C19H20O", "space_group": "Cmc2_1", "property": "relaxed structure and formation energy", "method": {"name": "r²SCAN+rVV10", "program": "dft", "known_error": "On molecular and organic crystals with hydrogen in our tests, none with a Hubbard U, it put 14 formation energies 0.1 eV per atom below their measured enthalpies, and made volumes 5% too small, on average. Its competing phases and elements may have used any of our builds. Put on one zero, their energies agreed within 0.13 meV per atom in nine of ten, but about one magnetic run in fifty ended in another state."}, "notes": ["The hull is built from a list of measured and predicted phases of these elements, in the same method. Most of those were relaxed by a learned potential and then loosely by DFT, which in a few left the potential's cell as it was.", "The formation energy leaves out zero-point energy, which matters with so much hydrogen.", "The cohesive energy is relative to free atoms, and not to free molecules.", "An organic compound can lie far above the hull and still keep, since its bonds change only over high barriers.", "The groups are judged by their atoms' distances, and leave out bonds to metals.", "A label such as C1 counts that element's sites, in the structure's order.", "The formation energy is relative to graphite, H₂ molecules and O₂ molecules.", "Our list of phases has no other structure of this formula, so none was compared.", "In a crystal of molecules, the gap in r²SCAN+rVV10 was typically 35 to 45% narrower than by G₀W₀ in our tests."], "structure": {"cell": {"a": 13.526, "b": 14.812, "c": 7.113}, "sites": [["C", "4a", 0, 0.1376, 0], ["C", "4a", 0, 0.1933, 0.1802], ["C", "4a", 0, 0.1878, 0.8101], ["C", "4a", 0, 0.2919, 0.7933], ["C", "4a", 0, 0.3194, 0.5855], ["C", "8b", 0.0538, 0.394, 0.0352], ["C", "8b", 0.087, 0.3336, 0.8963], ["C", "8b", 0.092, 0.0769, 1.0014], ["C", "8b", 0.1211, 0.4402, 0.1473], ["C", "8b", 0.1871, 0.3198, 0.8663], ["C", "8b", 0.2215, 0.4259, 0.1174], ["C", "8b", 0.2546, 0.3668, 0.9782], ["H", "4a", 0, 0.147, 0.2999], ["H", "4a", 0, 0.3929, 0.5741], ["H", "8b", 0.0654, 0.2358, 0.1929], ["H", "8b", 0.0653, 0.2931, 0.5145], ["H", "8b", 0.0926, 0.0324, 0.8796], ["H", "8b", 0.0897, 0.0349, 0.127], ["H", "8b", 0.0968, 0.4861, 0.2567], ["H", "8b", 0.1603, 0.1164, 1.0032], ["H", "8b", 0.1666, 0.1427, 0.4582], ["H", "8b", 0.2129, 0.2733, 0.7588], ["H", "8b", 0.2255, 0.0387, 0.704], ["O", "4a", 0, 0.1428, 0.6672]], "relaxed_in": "r²SCAN+rVV10", "before_relaxation": {"source": "a measured one from the Crystallography Open Database", "space_group": "Cmc2_1", "cell": {"a": 13.908, "b": 15.351, "c": 7.186}, "sites": [["C", "4a", 0, 0.1405, 0], ["C", "4a", 0, 0.1917, 0.1786], ["C", "4a", 0, 0.1926, 0.8154], ["C", "4a", 0, 0.2933, 0.8048], ["C", "4a", 0, 0.3212, 0.5976], ["C", "8b", 0.0523, 0.3923, 0.0424], ["C", "8b", 0.0844, 0.334, 0.9062], ["C", "8b", 0.0899, 0.0826, 0.9965], ["C", "8b", 0.1186, 0.4375, 0.1502], ["C", "8b", 0.1822, 0.3219, 0.8765], ["C", "8b", 0.2142, 0.4247, 0.1202], ["C", "8b", 0.2458, 0.3682, 0.9872], ["H", "4a", 0, 0.1524, 0.2856], ["H", "4a", 0, 0.3836, 0.5928], ["H", "8b", 0.0559, 0.2284, 0.1861], ["H", "8b", 0.0586, 0.3024, 0.5427], ["H", "8b", 0.0858, 0.0428, 0.8938], ["H", "8b", 0.094, 0.0504, 0.1108], ["H", "8b", 0.0979, 0.4761, 0.2416], ["H", "8b", 0.1461, 0.1184, 0.9828], ["H", "8b", 0.1884, 0.1394, 0.4703], ["H", "8b", 0.2043, 0.2839, 0.7853], ["H", "8b", 0.2412, 0.045, 0.6918], ["O", "4a", 0, 0.1522, 0.6733]]}}, "values": {"formation_energy_eV_per_atom": -0.097, "energy_above_hull_meV_per_atom": 128, "cohesive_energy_eV_per_atom": 5.0, "band_gap_eV": 3.7, "gap_is_direct": true, "least_direct_gap_eV": 3.7, "density_g_per_cm3": 1.23, "volume_Å3_per_atom": 8.91, "magnetic_order": "none", "covalent_groups_of_non_metals_per_formula_unit": {"C19H20O": 1}, "dimensions_of_bonding": 0, "is_polar": true, "nearest_neighbours_Å": {"C–H": 1.08, "C–O": 1.22, "C–C": 1.39}, "neighbours": {"C1 and C4": "4 C at 1.52 to 1.55 Å", "C2, C5 and C8": "3 H at 1.09 Å and 1 C at 1.52 to 1.53 Å", "C3": "1 O at 1.22 Å and 2 C at 1.54 and 1.55 Å", "C6 and C7": "3 C at 1.39 to 1.52 Å", "C9, C10, C11 and C12": "1 H at 1.08 to 1.09 Å and 2 C at 1.39 to 1.40 Å (C–C–C 118 to 121°)", "H1, H2, H3, H4, H5, H6, H7, H8, H9, H10 and H11": "1 C at 1.08 to 1.09 Å", "O": "1 C at 1.22 Å"}, "lowest_mixture_of_other_formulas": [{"formula": "CH4", "space_group": "I-43m", "share_of_atoms": 0.562, "formation_energy_eV_per_atom": -0.258, "structure_is_from": "the Materials Project"}, {"formula": "C", "share_of_atoms": 0.362}, {"formula": "H2O", "space_group": "R-3", "share_of_atoms": 0.075, "formation_energy_eV_per_atom": -1.067, "structure_is_from": "the Materials Project"}], "energy_above_that_mixture_meV_per_atom": 128}, "measured": ["Measured at 296 K: a = 13.908 Å, b = 15.351 Å and c = 7.186 Å (Meyers et al., Acta Crystallographica C, 2000; COD 2011607). The relaxed volume is 7.1% smaller. In the measured cell, the relaxed fractional coordinates put every atom but H within 0.15 Å of its measured place, and every H within 0.32 Å. A measured place of H is often rough, above all where it was found with X-rays, which hardly see H and put it too near the atom that it is bonded to."], "notes_on_the_results": {"notes": ["DFT reaches this structure both by itself and after a learned potential has taken the relaxation's first steps. No distortion of lower symmetry was looked for, except any that an order of spins or orbitals brings, so the crystal may be unstable against one.", "Its volume ends 7% smaller than in the measured structure from which it began. The calculation leaves out thermal and zero-point expansion.", "The strongest bonds, judged by their lengths, form separate C₁₉H₂₀O groups, and the shortest contact between those is H–H at 2.05 Å. Between atoms other than H it is C–C at 3.44 Å.", "No moments survive from a start with parallel spins.", "The band gap is direct, at a point near k = (0, 0.11, 0.46). The valence bands are as high at a point near k = (0.67, 0, 0.37), to within 0.01 eV. The conduction bands are as low at a point near k = (0, 0.78, 0.46), to within 0.01 eV. Here k is in the reciprocal axes of the conventional cell."]}, "run_times": {"relaxation_and_ground_state": ["The learned potential PET-MAD, first guess at the structure, which DFT may not use (80 atoms): 28 s on 4 vCPUs (Intel Xeon).", "r²SCAN+rVV10 single point, 2 runs (80 atoms, 16 k-points, spin-polarised): 20 s each on 16 vCPUs (AMD EPYC).", "r²SCAN+rVV10 relaxation, 3 runs (80 atoms): from 19 s (8 k-points, 9 steps) to 36 s (16 k-points, 11 steps) on 16 vCPUs (AMD EPYC), summing to 82 s.", "r²SCAN+rVV10 single point with band energies, 2 runs (80 atoms, 16 k-points): 25 s (bands at 39 k-points) and 39 s (bands at 41 k-points) on 16 vCPUs (AMD EPYC).", "Together these used 51 vCPU-minutes."]}}